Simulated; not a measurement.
{"formula": "AgSbO3", "space_group": "Fd-3m", "property": "an insulator's quasiparticle gap, as photoemission measures it", "method": {"name": "a repeat of G₀W₀, starting from the crystal as relaxed in r²SCAN", "program": "VASP 6.6.1", "settings": {"start": "r²SCAN"}, "as_run": ["G₀W₀ was repeated only on a coarser k-mesh and with the smaller bases, with no estimate of the repeat's own error. The corrections for finer meshes and for the largest basis are our DFT code's in both results, and are unchecked."], "by_quantity": ["band gap, least direct gap: G₀W₀ from r²SCAN"], "the_first_calculation_in_general": "One step of many-body perturbation theory corrects a starting functional's band edges for screened exchange and correlation. Excitons, phonons and spin–orbit coupling, which usually lower absorption edges, are left out. Started from r²SCAN it averaged 0.1 eV above 24 simple solids' measured gaps, and started from HSE06 0.3, scattering by 0.2. From r²SCAN, shallow filled d levels left gaps too narrow, by 1.4 eV in CuCl and 0.5 in ZnO, probably partly because our basis is incomplete. Our DFT code calculates the quasiparticle levels. Our own scripts extrapolate them in plane waves and k-points, interpolate the corrections onto the crystal's denser bands, and for heavy atoms may estimate spin–orbit coupling from its effect in r²SCAN."}, "caution": "Some of these results are doubtful; see the notes after them.", "values": {"band_gap_by_G₀W₀_from_r²SCAN_in_eV": 2.51, "least_direct_gap_by_G₀W₀_from_r²SCAN_in_eV": 2.53, "excess_of_the_least_direct_gap_over_the_band_gap_by_G₀W₀_from_r²SCAN_in_eV": 0.02}, "structure": {"origin_choice": 2, "cell": {"a": 10.285}, "sites": [["Ag", "16c", 0, 0, 0], ["Sb", "16d", 0.5, 0.5, 0.5], ["O", "48f", 0.4257, 0.125, 0.125]], "relaxed_in": "r²SCAN", "starting_structure": "a measured one from the Crystallography Open Database"}, "notes_on_the_results": {"notes": ["VASP repeated G₀W₀ from r²SCAN on the ground state's structure, with its own PAW files, on 4 k-points. A band edge lies off that mesh, so the two codes are taken to differ there as they do on it. VASP also repeated the runs that extrapolate the basis, up to a cutoff of 165 eV in the screening, on a coarse mesh. The corrections for finer meshes and higher cutoffs are our DFT code's.", "Band gap by G₀W₀: 2.51 eV with VASP's runs in place of those of our DFT code, against 2.46 from our DFT code alone. The least direct gap is 2.53 eV, against 2.48.", "G₀W₀ was repeated only on a coarser k-mesh and with the smaller bases, with no estimate of the repeat's own error. The corrections for finer meshes and for the largest basis are our DFT code's in both results, and are unchecked."]}, "run_times": {"this_calculation": ["VASP, G₀W₀@r²SCAN quasiparticle energies with their ground state, 2 runs (20 atoms, 4 k-points): 5.5 min (736 bands, 100 eV screening cutoff) and 8.4 min (784 bands, 105 eV screening cutoff) on 16 vCPUs.", "VASP, G₀W₀@r²SCAN quasiparticle energies with their ground state (20 atoms, 4 k-points, 1,440 bands, 165 eV screening cutoff): 9.6 min on 60 vCPUs (Intel Xeon).", "Together these used 13 vCPU-hours."]}}